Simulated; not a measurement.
{"formula": "BaAg12", "space_group": "I4/mmm", "property": "Bader charges", "method": {"name": "r²SCAN, with Bader's analysis of the density", "program": "our DFT code", "known_error": "In our tests on over 100 crystals, our DFT code's and VASP's mean charges of an element differed by 0.01 e in the median, and by about 0.3 e at most, in perchlorates, where our DFT code's match a calculation with all the electrons."}, "notes": ["Sites are numbered by element in the order of the structure's list, and are given only where an element's atoms differ by 0.05 e or more.", "A Bader charge is not an oxidation state: in a salt it's usually smaller, and in an alloy it also counts how the atoms share the space.", "Our own script averages the atoms' charges, and gives any maximum of the density on a bond between two like atoms of a non-metal or metalloid to those atoms.", "Electrons between the atoms, as in an electride, count as an atom's unless the density has a maximum there."], "values": {"mean_charges_e": {"Ba": 1.31, "Ag": -0.11}, "charges_of_unlike_sites_e": {"Ag1": -0.12, "Ag2": -0.06, "Ag3": -0.15}, "mean_basin_volumes_Å3": {"Ba": 25.7, "Ag": 19.4}}, "structure": {"cell": {"a": 9.648, "c": 5.544}, "sites": [["Ba", "2a", 0, 0, 0], ["Ag", "8f", 0.25, 0.25, 0.25], ["Ag", "8i", 0.3556, 0, 0], ["Ag", "8j", 0.2696, 0.5, 0]], "relaxed_in": "r²SCAN", "starting_structure": "a calculated one from the Alexandria database"}, "ground_state": {"method": "r²SCAN", "program": "our DFT code", "energy_above_hull_meV_per_atom": 19, "magnetic_order": "none"}, "run_times": {"this_property": ["Our DFT code, r²SCAN single point with Bader charges (13 atoms, 360 k-points): 32 s on 4 vCPUs (AMD EPYC)."]}}